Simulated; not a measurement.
{"formula": "YbAu2Si2", "space_group": "I4/mmm", "property": "surface energy and work function", "of": {"face": "(1 0 1)", "terminations": ["Yb, with Au at 0.99 Å beneath it as cut", "Au, with Si at 0.54 Å beneath it as cut"]}, "method": {"name": "r²SCAN on a slab", "program": "dft", "known_error": "In our r²SCAN tests, work functions were 0.2 eV too low on average and up to 0.7 (37 faces of 16 crystals), and five elements' mean surface energies within 21% of measurement; compounds' are untested."}, "notes": ["The surface stress is rough: in our test on one face of a metal, it went from 0.8 to 1.9 N/m with the mesh and the thickness.", "The cut breaks 17.1 Yb–Au (3.31 Å), 17.1 Yb–Si (3.23 Å), 8.5 Au–Au (3.03 Å) and 8.5 Au–Si (2.55 Å) bonds per nm², for the two new faces together.", "The slab's two sides differ, so its energy and stress are their means, and any pair of numbers is in the order of the terminations.", "The slab is bare and stoichiometric. A learned potential (PET-OMat) chose its cut and starting positions, from which r²SCAN relaxed it, with its middle held. A reconstruction may have been missed, and no other thickness was tried.", "The values leave out spin–orbit coupling.", "The remaining notes are on the crystal's structure and ground state.", "r²SCAN binds trivalent Yb too weakly, by about 0.6 eV for each Yb atom beyond its usual error, and divalent YbCl₂ by 0.4, in our tests against measurement. It also puts Yb's filled 4f levels too high, which narrows the gap of a compound of divalent Yb or closes it."], "caution": "The crystal's structure or ground state is in some doubt; see the notes after the results.", "values": {"mean_surface_energy_J_per_m2": 1.1, "work_function_eV": [2.64, 4.9], "mean_tensile_surface_stress_averaged_over_directions_N_per_m": 0.9, "outer_atoms_move_out_from_slab_middle_A": [{"Yb": -0.37}, {"Au": -0.35}]}, "structure": {"cell": {"a": 4.281, "c": 10.079}, "sites": [["Yb", "2a", 0, 0, 0], ["Au", "4d", 0, 0.5, 0.25], ["Si", "4e", 0, 0, 0.3868]], "relaxed_in": "r²SCAN", "starting_structure": "a calculated one from the Materials Project", "slab": {"atoms": 20, "thickness_A": 15.8, "surface_cell": {"a": 4.28, "b": 5.88, "gamma": 111.4}}}, "ground_state": {"method": "r²SCAN", "program": "dft", "energy_above_hull_meV_per_atom": 0, "magnetic_order": "none"}, "notes_on_the_results": {"notes": ["Another cut of this face gives 1.07 J/m².", "The remaining notes are on the crystal's structure and ground state.", "Spin–orbit coupling takes the ground state's density of states at the Fermi level from 0.41 to 0.60 per eV per atom. So large a change may come from a sharp peak, and is then unreliable."]}, "run_times": {"this_property": ["The learned potential PET-OMat, first guess at the structure, which DFT may not use (5 atoms): 6 s on 4 vCPUs (AMD EPYC).", "The learned potential PET-OMat, screening and relaxations of candidate slabs, 3 runs (at most 112 atoms): from 35 s (1 face) to 4.1 min (12 faces) on 16 vCPUs (AMD EPYC), summing to 5.7 min.", "r²SCAN relaxation in a fixed cell, 4 runs (cell with vacuum): from 35 s (30 atoms, 36 k-points, 5 steps) to 88 s (40 atoms, 36 k-points, 6 steps) on 16 vCPUs (AMD EPYC), summing to 4.2 min.", "r²SCAN single point, 6 runs: from 20 s (10 atoms, 1,053 k-points) to 1.9 min (20 atoms, 169 k-points, cell with vacuum) on 16 vCPUs (AMD EPYC), summing to 5.6 min.", "r²SCAN single point, 2 runs (5 atoms): 51 s (2,873 k-points) and 54 s (2,275 k-points) on 4 vCPUs (AMD EPYC).", "Together these used 4.3 vCPU-hours.", "These runs were for 4 cuts of its faces together."]}}